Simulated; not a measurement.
{"formula": "SbP3Se9", "space_group": "Cc", "property": "Mössbauer parameters", "of": {"nucleus": "121Sb"}, "method": {"name": "r²SCAN+rVV10", "program": "dft", "known_error": "In our tests its isomer shifts missed 16 measured ones by 0.5 mm/s on average, and its quadrupole couplings missed 83 measured ones of various elements, three of them Sb's, by 10% in the median."}, "notes": ["The parameters are for atoms at rest. Velocities are for the γ ray of 37.13 keV. The coupling is eQVzz, for the ground level's tabulated quadrupole moment Q of −543 mb (Stone, IAEA, INDC(NDS)-0833, 2021).", "The isomer shift is against InSb, from the density at the nucleus by a straight line that is fitted to the measured shifts of 16 sites. In our tests that line put InSb itself at +0.47 mm/s, and not at zero. How well it ranks similar crystals hasn't been tested.", "Spin–orbit coupling is left out, which can move the gradients at and beside Sb. In our tests it moved some heavy elements' by next to nothing, and Bi's in Bi₂Se₃ by over half.", "The remaining notes are on the crystal's structure and ground state.", "The gap in r²SCAN+rVV10 is typically 20 to 30% too narrow, by our tests."], "caution": "The crystal's structure or ground state is in some doubt; see the notes after the results.", "values": {"sites": {"Sb": {"isomer_shift_mm_per_s": -5.22, "quadrupole_coupling_mm_per_s": 7.92, "Vzz_1e21_V_per_m2": -18.1, "asymmetry": 0.24, "Vzz_axis": "at 37° to its shortest bond (to Se)"}}}, "structure": {"cell": {"a": 18.983, "b": 8.988, "c": 11.901, "beta": 129.93}, "sites": [["Sb", "4a", 0, 0.1498, 0], ["P", "4a", 0.0833, 0.3994, 0.8006], ["P", "4a", 0.1617, 0.1481, 0.6993], ["P", "4a", 0.2743, 0.4131, 0.6509], ["Se", "4a", 0.021, 0.4669, 0.5846], ["Se", "4a", 0.1427, 0.3789, 0.4193], ["Se", "4a", 0.1785, 0.0992, 0.2347], ["Se", "4a", 0.1992, 0.229, 0.9154], ["Se", "4a", 0.293, 0.1742, 0.7303], ["Se", "4a", 0.2776, 0.4057, 0.268], ["Se", "4a", 0.3875, 0.4281, 0.6378], ["Se", "4a", 0.4665, 0.1794, 0.2868], ["Se", "4a", 0.5021, 0.3921, 0.8946]], "relaxed_in": "r²SCAN+rVV10", "starting_structure": "a calculated one from the Alexandria database"}, "ground_state": {"method": "r²SCAN+rVV10", "program": "dft", "energy_above_hull_meV_per_atom": 104, "magnetic_order": "none"}, "notes_on_the_results": {"notes": ["By Löwdin's projections, Sb's valence shell holds 1.87 s and 2.55 p electrons, of which the p orbital along the axis of Vzz holds 0.97 electrons, and the two across it 0.79 each on average. These counts move charge from anions to cations, so they compare only between sites with like neighbours, and to about 0.03 electron. In our tests an imbalance of under 0.2 electron followed the gradient poorly. In a few test crystals an s electron was worth about −19 mm/s of shift, and a p electron +1.", "The remaining notes are on the crystal's structure and ground state.", "The crystal's relaxation moved far from the starting structure."]}, "run_times": {"this_property": ["r²SCAN+rVV10 single point with electric field gradients (26 atoms, 60 k-points): 55 s on 16 vCPUs (AMD EPYC).", "r²SCAN+rVV10 single point (26 atoms, 60 k-points): 1.7 min on 16 vCPUs (Intel Xeon).", "Together these used 42 vCPU-minutes."]}}